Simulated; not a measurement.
{"formula": "LaMg2PtIn", "space_group": "I4mm", "property": "electric field gradients and quadrupole couplings", "method": {"name": "r²SCAN", "program": "dft", "known_error": "These runs use's own PAW data, which differ from the ground state's."}, "notes": ["The gradients are for atoms at rest. Vzz is the tensor's principal value of largest size. A coupling is the size of eQVzz/h, for the isotope's tabulated quadrupole moment Q (Stone, IAEA, INDC(NDS)-0833, 2021).", "Spin–orbit coupling is left out, which can move the gradients at and beside Pt and In. In our tests it moved some heavy elements' by next to nothing, and Bi's in Bi₂Se₃ by over half.", "We haven't compared a gradient at Pt with measurement, so the known error doesn't cover it."], "caution": "Some of these results are doubtful; see the notes after them.", "values": {"sites": {"La": {"Vzz_1e21_V_per_m2": 9.77, "asymmetry": 0.0, "isotope": "139La", "quadrupole_coupling_size_MHz": 48.7, "highest_NQR_line_MHz": 10.4}, "Mg": {"Vzz_1e21_V_per_m2": 0.84, "asymmetry": 0.64, "isotope": "25Mg", "quadrupole_coupling_size_MHz": 4.03, "highest_NQR_line_MHz": 1.13}, "Pt": {"Vzz_1e21_V_per_m2": -24.1, "asymmetry": 0.0, "Vzz_axis": "along c (towards a neighbouring In)"}, "In": {"Vzz_1e21_V_per_m2": -9.99, "asymmetry": 0.0, "isotope": "115In", "quadrupole_coupling_size_MHz": 186, "highest_NQR_line_MHz": 31.1}}}, "structure": {"cell": {"a": 4.253, "c": 13.238}, "sites": [["La", "2a", 0, 0, 0], ["Mg", "4b", 0, 0.5, 0.2179], ["Pt", "2a", 0, 0, 0.5864], ["In", "2a", 0, 0, 0.3759]], "relaxed_in": "r²SCAN", "starting_structure": "a calculated one from the Open Quantum Materials Database"}, "ground_state": {"method": "r²SCAN", "program": "dft", "energy_above_hull_meV_per_atom": 62, "magnetic_order": "none"}, "notes_on_the_results": {"notes": ["By Löwdin's projections in the DFT code, Pt's d orbitals hold 9.24 electrons, and dxy + dx²−y² − (dxz + dyz)/2 − dz² is −0.01, with z along the axis of Vzz. These counts move charge from anions to cations, so they compare only between sites with like neighbours, and to about 0.03 electron. A positive imbalance makes Vzz more positive, but uneven p orbitals, which aren't counted, often outweigh it.", "The gradient at Pt is what is left of large parts that cancel.", "At La, Mg and In, a coarser mesh of k-points may change the gradient by up to a quarter, or by 0.04 × 10²¹ V/m² where it is small."]}, "run_times": {"this_property": ["r²SCAN single point with electric field gradients (5 atoms, 3,200 k-points): 89 s on 4 vCPUs (Intel Xeon).", "r²SCAN single point with electric field gradients on a coarser k-mesh as a check (5 atoms, 1,728 k-points): 54 s on 4 vCPUs (Intel Xeon).", "r²SCAN single point (5 atoms, 800 k-points): 18 s on 4 vCPUs (AMD EPYC).", "Together these used 11 vCPU-minutes."]}}